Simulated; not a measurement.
{"property": "capture of carriers at a defect's level", "host": "monoclinic HfO₂", "formula": "HfO2", "space_group": "P2_1/c", "defect": "Co on a site of Hf", "symbol": "Co_Hf", "level": "(+1/0)", "method": "Every value is calculated by DFT, and not measured, in our plane-wave PAW DFT code. Each is under its method's name: the screened hybrid HSE06; DD-r²SCAN, which is r²SCAN with a share of 1/ε∞ = 0.22 of unscreened exact exchange; the middle-range hybrid HISS; or plain r²SCAN, whose gap is too narrow. The cell has 144 sites, on r²SCAN's lattice, with one mean-value k-point and smooth cutoffs centred on 510 eV (HSE06 and HISS) and 540 eV (DD-r²SCAN and r²SCAN). Each charge's start came from a search of many sites, shapes and spins in r²SCAN and HSE06. HSE06 relaxed those starts. To find two states that a downhill path joins, one charge's structure is then given the other charge and relaxed. Each method relaxed both states at those spins, and followed each along the line through the minima, with closed shells kept unpolarised. Lower electronic states were searched for at both minima's structures, and not at the other points. The points take a looser SCF tolerance than the default, which moved a test's energy by under 0.2 meV. Where the carrier leaves its orbital on the defect, the difference of the two curves is extended as a straight line. Levels have Kumagai and Oba's correction (Phys. Rev. B 89, 195205), and count from that method's own band edges. The ions beyond the cell are added, as a second vibration that a point charge displaces, to the relaxation energies, Huang–Rhys factors, light, barriers and cross-sections. Cross-sections follow Alkauskas, Yan and Van de Walle (Phys. Rev. B 90, 075202), on each method's anharmonic curves. All take HSE06's electron–phonon coupling with the bands within 26 meV of the edge, uncorrected for the cell's charge, and a point charge's Sommerfeld factor at HSE06's harmonic mean mass. That analysis is by our own code. There is no spin–orbit coupling, dispersion term, vibrational entropy or narrowing of the gap by vibrations.", "lab_check": {"result": "This kind missed most of the marks that were set before it was compared with measurements. Only its levels passed. The figures are HSE06's, mostly for Si, Ge and GaN, and no gate oxide or silicon nitride was checked.", "levels": "Passed in HSE06 and DD-r²SCAN, and missed in the other two. 55 of 57 were found, and missed by 0.13 eV on average (10% of the gap), and by up to 0.67. DD-r²SCAN's missed by 0.13, HISS's by 0.18 and r²SCAN's by 0.28. Differences within a host missed by 0.14 eV, which is 90% of their mean size, though those over 0.2 eV had the right sign in 93% of pairs. The only three in oxides (Ga₂O₃ and ZnO) were all about 0.4 eV too shallow (34 to 71% of their depth). HSE06's gaps of GaN and AlN are 8% too narrow, and the other hybrids' 5 to 16% too wide. Oxides' gaps may be further off.", "relaxation_energies": "Missed. 20 were too large by 0.17 eV on average (53% of the measured mean), as an offset and not a factor, and the other hybrids' were larger still. In GaN about 0.07 eV of that comes from how the measured ones are defined. Changes within a host were good to 28%, and those over 0.1 eV had the right sign in 96% of pairs. Ten phonon energies were 37% too low, largely as they leave out the ions beyond the cell.", "light": "Missed. All 16 energies were too low, by 0.45 eV on average (17%; DD-r²SCAN's missed by 12% and HISS's by 11%) and by up to 1.3 in ZnO, though changes over 0.2 eV within a host all had the right sign. Ten widths in GaN were within 11% on average, but their order was unreliable.", "cross_sections": "Missed badly. 30 of 44 got a value. The 16 that release under three times their relaxation energy were off by a median factor of 10, and by up to 10⁵. The other 14 were off by a median factor of about 6,000, and by up to 10¹⁰ or more, nearly all too low, as were all 7 at attractive centres.", "barriers": "Missed. The cross-sections' own had a value for only 11, which missed by 0.02 eV on average, or as much as their size. Of the 16 classical barriers on the curves, 8 were under 0.1 eV, and the rest were 0.12 to 2.3 eV. So a high barrier or a small cross-section here doesn't show that the real capture is slow."}, "known_error": "A random sample, of 69 levels of 25 defects, was repeated in HSE06 in a cell about twice as large, at one k-point. In gaps over 2 eV the levels moved by 0.3% of the gap on average, the relaxation energies by 1.5% of their mean and the barriers by 5% of theirs. In narrower gaps those were 1.3%, 7% and 27%, the last mostly in a few cases. Cross-sections typically moved under twofold, but at worst by over 10⁵ (in Ge). By the later, fuller set of those repeats, about one in nine distances between the minima, and one in seven Huang–Rhys factors, moved by 10% or more. Searching 26 crossings in all coordinates changed their barriers by about 20% of their mean, and lowered 5 by over 0.1 eV. In a small cell, VASP's HSE06 repeated 172 sums of the two relaxation energies to 0.3% of their mean in the wider gaps, and to 0.5% in the narrower. In one more it ended in another electronic state, and was 55% higher. A barrier that rests on an extended curve is rough. Searching 47 defects again, with three times the random moves, found a state that was over 0.1 eV lower at 5 of their 154 stable charges (3%), all in oxides.", "definitions": "Q is the mass-weighted distance along the straight line from the higher charge's minimum (x = 0) to the lower's (x = 1). A charge's relaxation energy is its energy at the other's structure above its own minimum. Its phonon energy is from the cell's curvature along Q about that minimum, and its Huang–Rhys factor counts the phonons in its relaxation. A barrier on the curves is the least classical energy at which the two states meet, with the carrier at its band's edge. Tunnelling or a crossing off the line can make a real activation energy far lower, and a repulsive centre's field adds to it. Marcus's is (released − λ)²/4λ, for the mean relaxation energy λ, where the two are within twofold. A capture is inverted if it releases more than the final charge's relaxation energy. Light's energies are vertical ones, between the level and that band's edge. They're given where they lie in the gap and both charges keep the carrier on the defect, and don't show that it glows. A width is at half height, for a Gaussian. It takes one vibration along the line for all those in the cell, and so is narrower than they would give wherever soft and stiff ones both take part. A cross-section is for direct capture by many phonons alone, into one final structure, and is the coefficient over √(3kT/m), with the density-of-states mass. It leaves out capture through excited or hydrogen-like states, other vibrations, Auger capture and light, so a real one can be far larger. The carrier is taken to be in its band, though many oxides trap holes by themselves. A host's atom between the sites, with an empty site beside it, has sometimes just swung aside by about 1 Å, with its bonds whole. A small v is a vacancy.", "notes_with_values_in_HSE06_unless_they_name_another_method": ["In this host HSE06 traps a hole with no defect, about 0.11 eV from its band's edge. So a defect binds one only by as much as its level is deeper than that.", "Some of these results are doubtful; see the notes after them."], "band_gap_eV": {"HSE06": 5.72, "DD-r²SCAN": 6.58, "HISS": 6.58, "r²SCAN": 4.59}, "level_above_valence_band_eV": {"HSE06": 0.3, "DD-r²SCAN": 0.78, "HISS": 0.8}, "distance_between_the_minima_u½Å": {"HSE06": 3.21, "DD-r²SCAN": 3.42, "HISS": 3.57}, "longest_move_of_an_atom_Å": {"HSE06": 0.15, "DD-r²SCAN": 0.16, "HISS": 0.17}, "part_of_each_relaxation_energy_from_ions_beyond_the_cell_eV": 0.28, "states": [{"charge": 1, "net_spin_μB": 4, "structure_in_HSE06": "One Co lies 0.32 Å from a 7-fold site of Hf, with 6 O at 1.83 to 2.14 Å.", "relaxation_is_a_rough_one_from_an_extended_curve_in": "HSE06, DD-r²SCAN and HISS", "relaxation_energy_eV": {"HSE06": 0.93, "DD-r²SCAN": 1.18, "HISS": 1.3}, "phonon_energy_meV": {"HSE06": 24, "DD-r²SCAN": 26, "HISS": 27}, "Huang_Rhys_factor": {"HSE06": 30.0, "DD-r²SCAN": 38.0, "HISS": 42.0}}, {"charge": 0, "net_spin_μB": 5, "structure_in_HSE06": "One Co lies on a 7-fold site of Hf, with 6 O at 1.84 to 2.13 Å.", "relaxation_energy_eV": {"HSE06": 1.22, "DD-r²SCAN": 1.34, "HISS": 1.44}, "phonon_energy_meV": {"HSE06": 28, "DD-r²SCAN": 28, "HISS": 29}, "Huang_Rhys_factor": {"HSE06": 37.0, "DD-r²SCAN": 41.0, "HISS": 44.0}}], "electron_capture": {"reaction": "Co_Hf(+1) + e⁻ → Co_Hf(0)", "centre": "attractive", "energy_released_eV": {"HSE06": 5.42, "DD-r²SCAN": 5.8, "HISS": 5.77}, "barrier_rests_on_an_extended_curve_in": "HSE06, DD-r²SCAN and HISS", "barrier_on_the_curves_eV": {"HSE06": "over 2.5", "DD-r²SCAN": "over 2.5", "HISS": "over 2.5"}, "Marcus's_barrier_eV": {"HSE06": "over 2.5", "DD-r²SCAN": "over 2.5", "HISS": "over 2.5"}, "emitted_light_eV": {"HSE06": 4.2, "DD-r²SCAN": 4.46, "HISS": 4.33}, "its_width_at_0_K_eV": {"HSE06": 0.53, "DD-r²SCAN": 0.54, "HISS": 0.55}, "doubts_on_the_cross_section": "In HSE06 the capture releases over three times its relaxation energy, where one vibration gives far too little, and other routes usually take over. An attractive centre often captures much faster through its hydrogen-like states.", "direct_multiphonon_cross_section_at_300_K_cm²": {"HSE06": "under 1e-24", "DD-r²SCAN": "under 1e-24", "HISS": "under 1e-24"}, "in_HSE06": {"coupling_eV_per_u½Å": 0.0093, "coupling_taken_at": "Co_Hf(+1)", "Sommerfeld_factor_at_300_K": 10.0}}, "hole_capture": {"reaction": "Co_Hf(0) + h⁺ → Co_Hf(+1)", "centre": "neutral", "energy_released_eV": {"HSE06": 0.3, "DD-r²SCAN": 0.78, "HISS": 0.8}, "barrier_rests_on_an_extended_curve_in": "HSE06, DD-r²SCAN and HISS", "barrier_on_the_curves_eV": {"DD-r²SCAN": 0.04, "HISS": 0.05}, "Marcus's_barrier_eV": {"HSE06": 0.14, "DD-r²SCAN": 0.05, "HISS": 0.06}, "absorbed_light_that_frees_the_carrier_eV": {"HSE06": 1.52, "DD-r²SCAN": 2.12, "HISS": 2.25}, "doubts_on_the_cross_section": "A value over 1.4e-14 cm² passes what s-wave scattering allows at 300 K, so it only shows that the capture is very fast.", "direct_multiphonon_cross_section_at_300_K_cm²": {"HSE06": 2e-15, "DD-r²SCAN": 5.2e-14, "HISS": 2.9e-14}, "its_range_among_the_hybrids_in_decades": 1.4, "in_HSE06": {"coupling_eV_per_u½Å": 0.071, "coupling_taken_at": "Co_Hf(+1)", "Sommerfeld_factor_at_300_K": 1.0, "coefficient_at_300_K_cm³_per_s": 1.4e-08, "cross_section_cm²": {"150 K": 4.1e-16, "450 K": 4.4e-15}, "its_activation_energy_near_300_K_eV": 0.06}}, "agreement_between_methods": {"the_level_lies": {"in the gap's lower half": "HSE06, DD-r²SCAN and HISS"}, "the_lower_barrier_on_the_curves_is": {"the hole's": "HSE06, DD-r²SCAN and HISS"}, "the_electron's_capture_is": {"inverted": "HSE06, DD-r²SCAN and HISS"}, "the_hole's_capture_is": {"not inverted": "HSE06, DD-r²SCAN and HISS"}, "range_of_λ_among_the_hybrids_as_percent_of_its_mean": 24}, "atoms_in_HSE06": {"orbital_that_takes_the_carrier": "By Löwdin's projections at x = 0.5 and one k-point, which can make like atoms differ, it has 51% on O10 (mostly p), 8% on O13 (mostly p), 7% on O9 (mostly p), 6% on O12 (mostly p) and 6% on O8 (mostly p), and 19% on the half of the atoms that is furthest from the defect.", "bonds_and_near_distances_that_change_most_Å_from_+1_to_0": ["Hf1–O10 2.228 → 2.094", "Hf2–O10 2.244 → 2.124", "Hf3–O10 2.153 → 2.045", "Hf3–O11 2.172 → 2.262", "Hf1–O7 2.044 → 2.134", "Hf3–O14 2.087 → 2.175"], "columns": "atom | place at x = 0, in Å from the defect's middle | move to x = 1, in Å | moments at x = 0 and 1, in μB | Bader charges likewise", "nearest_atoms": ["Co1 | 0.00 0.00 0.00 | -0.02 0.03 -0.01 | 3.20 3.20 | 1.82 1.81", "O1 | 1.61 -0.86 0.08 | -0.01 0.02 -0.01 | 0.29 0.29 | -1.23 -1.23", "O2 | -1.14 -1.38 1.00 | 0.00 0.02 0.00 | 0.09 0.08 | -1.36 -1.36", "O3 | 0.73 0.90 1.70 | -0.01 0.00 0.00 | 0.12 0.12 | -1.30 -1.30", "O4 | -1.53 1.24 0.70 | -0.03 0.03 0.01 | 0.10 0.10 | -1.37 -1.37", "O5 | -0.72 -1.19 -1.60 | 0.00 0.00 0.00 | 0.08 0.07 | -1.37 -1.37", "O6 | 1.09 1.59 -0.93 | 0.00 0.01 0.01 | 0.86 0.86 | -0.80 -0.81", "O7 | -1.26 1.39 -2.02 | -0.01 0.01 0.02 | 0.01 0.02 | -1.36 -1.36", "Hf1 | -2.17 2.67 -0.70 | -0.07 0.09 0.03 | 0.01 0.01 | 2.78 2.78", "O8 | -3.98 1.75 -0.91 | -0.01 -0.03 -0.03 | -0.03 0.00 | -1.34 -1.36", "O9 | -3.05 3.55 -2.46 | 0.01 -0.04 -0.07 | -0.04 0.00 | -1.34 -1.36", "O10 | -3.52 4.25 0.07 | 0.08 0.05 0.00 | -0.74 0.00 | -0.87 -1.36", "O11 | -6.33 6.47 -1.83 | 0.02 -0.02 -0.01 | 0.00 0.00 | -1.41 -1.41", "O12 | -3.96 6.81 -0.94 | -0.03 0.09 0.01 | -0.05 0.00 | -1.34 -1.36", "O13 | -3.88 3.48 2.61 | -0.01 -0.01 0.08 | -0.06 0.00 | -1.33 -1.36", "Hf2 | -2.68 5.01 2.01 | -0.03 -0.05 -0.06 | 0.00 0.00 | 2.77 2.77", "O14 | -6.77 6.55 0.78 | 0.04 -0.03 -0.01 | 0.00 0.00 | -1.40 -1.41", "Hf3 | -5.29 5.45 -0.21 | 0.14 -0.06 0.01 | 0.00 0.00 | 2.76 2.77"]}, "curves_in_HSE06": {"columns": "x | Q in u½Å | the cell's energy in eV above its own minimum, of Co_Hf(+1) | of Co_Hf(0). Brackets mark a point that the curve leaves out, as one charge's electrons are changing their state there or before it, and a dash one that wasn't obtained.", "points": ["-1.77 | -5.70 | 2.601 | (3.932)", "-1.31 | -4.21 | 1.402 | (2.758)", "-0.87 | -2.79 | 0.607 | (1.986)", "-0.46 | -1.47 | 0.163 | (1.560)", "0.00 | 0.00 | 0.000 | 0.940", "0.25 | 0.80 | 0.044 | 0.536", "0.50 | 1.61 | 0.156 | 0.241", "0.75 | 2.41 | (0.270) | 0.061", "1.00 | 3.21 | (0.308) | 0.000", "1.38 | 4.43 | (0.459) | 0.146", "1.76 | 5.67 | (0.902) | 0.610", "2.15 | 6.90 | (1.676) | 1.411", "2.54 | 8.16 | (2.847) | 2.613"]}, "host_crystal": {"primitive_cell_Å": ["5.1136 0.0000 -0.0068", "0.0000 5.1816 0.0000", "-0.8647 0.0000 5.2237"], "supercell_matrix": [[-1, 2, -1], [1, 2, 1], [2, -1, -1]], "nearest_image_Å": 12.4, "means_over_directions_in_r²SCAN": {"optical_permittivity": 4.55, "static_permittivity": 17.6, "mean_longitudinal_optical_phonon_meV": 83}, "masses_of_one_band_and_valley_in_HSE06": {"electron": {"density_of_states": 1.6, "harmonic_mean": 1.3}, "hole": {"density_of_states": 3.1, "harmonic_mean": 2.7}}}, "notes_on_the_results": {"notes_with_values_in_HSE06_unless_they_name_another_method": ["This Co_Hf(+1) lies 0.17 eV above the lowest that was found at that charge, which has a net spin of 2 μB against this one's 4. The level between the two charges' lowest states is at 0.46 eV from the valence band's edge.", "The search for starts, in HSE06 or r²SCAN, met a state well under its own lowest Co_Hf(+1), at this charge or another, in which the host had rearranged further or another defect had formed. That state wasn't taken as a start.", "Co_Hf(+1) has opposed moments, and may be a broken-symmetry stand-in for its true spin state.", "The search for starts, in HSE06 or r²SCAN, met a state well under its own lowest Co_Hf(0), at this charge or another, in which the host had rearranged further or another defect had formed. That state wasn't taken as a start.", "One carrier changes the net spin by only 1 μB, so no single capture joins the two charges' lowest states.", "In HSE06, DD-r²SCAN and HISS Co_Hf(0) changes its electronic state on the way to the conduction band, probably as its remaining hole hops to the carrier's atom. Its curve is extended from before that change.", "In DD-r²SCAN the carrier changes its orbital on the defect between the minima. The curves keep to one orbital, so barriers beyond that change are less sure.", "In r²SCAN a carrier spread over the cell on relaxing, so there are no values.", "With no defect, this host traps two holes in HSE06 as an O–O bond, and this level is little deeper than that, if at all. "]}, "run_times": ["HSE06 relaxation and search for lower electronic states in our DFT code, 4 runs (144 atoms): 72 to 150 s each on one H100.", "HSE06 in our DFT code: both charges' relaxations, the points of both curves, and the searches for lower electronic states (144 atoms): 507 s on one H100.", "HSE06 relaxation of the perfect supercell, and band edges in the primitive cell, in our DFT code (144 atoms): 19 s on one H200.", "HSE06 electron–phonon couplings with the band edges in our DFT code (144 atoms): 150 s on one H100.", "DD-r²SCAN in our DFT code: both charges' relaxations, the points of both curves, and the searches for lower electronic states (144 atoms): 641 s on one H100.", "DD-r²SCAN relaxation of the perfect supercell, and band edges in the primitive cell, in our DFT code (144 atoms): 17 s on one H200.", "HISS in our DFT code: both charges' relaxations, the points of both curves, and the searches for lower electronic states (144 atoms): 589 s on one H100.", "HISS relaxation of the perfect supercell, and band edges in the primitive cell, in our DFT code (144 atoms): 49 s on one H200.", "r²SCAN in our DFT code: both charges' relaxations, the points of both curves, and the searches for lower electronic states (144 atoms): 1,295 s on 32 vCPUs (AMD EPYC).", "r²SCAN relaxation of the perfect supercell, and band edges in the primitive cell, in our DFT code (144 atoms): 20 s on 32 vCPUs (AMD EPYC)."]}